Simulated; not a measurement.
{"formula": "WP4O13", "space_group": "P-1", "property": "Bader charges", "method": {"name": "r²SCAN+rVV10, with Bader's analysis of the density", "program": "our DFT code", "known_error": "In our tests on over 100 crystals, our DFT code's and VASP's mean charges of an element differed by 0.01 e in the median, and by about 0.3 e at most, in perchlorates, where our DFT code's match a calculation with all the electrons."}, "notes": ["Sites are numbered by element in the order of the structure's list, and are given only where an element's atoms differ by 0.05 e or more.", "A Bader charge is not an oxidation state: in a salt it's usually smaller, and in an alloy it also counts how the atoms share the space.", "Our own script averages the atoms' charges, and gives any maximum of the density on a bond between two like atoms of a non-metal or metalloid to those atoms.", "The values leave out spin–orbit coupling.", "The remaining notes are on the crystal's structure and ground state.", "The gap in r²SCAN+rVV10 is typically 20 to 30% too narrow, by our tests."], "structure": {"cell": {"a": 5.08, "b": 7.75, "c": 11.802, "alpha": 82.84, "beta": 79.74, "gamma": 84.91}, "sites": [["W", "2i", 0.0889, 0.0448, 0.2711], ["P", "2i", 0.0437, 0.3621, 0.6978], ["P", "2i", 0.3077, 0.1278, 0.8655], ["P", "2i", 0.3748, 0.409, 0.1995], ["P", "2i", 0.4821, 0.2071, 0.4134], ["O", "2i", 0.0418, 0.8084, 0.339], ["O", "2i", 0.0808, 0.0117, 0.8501], ["O", "2i", 0.1083, 0.5089, 0.612], ["O", "2i", 0.1581, 0.273, 0.2033], ["O", "2i", 0.2064, 0.5912, 0.2015], ["O", "2i", 0.2501, 0.0949, 0.3962], ["O", "2i", 0.2538, 0.8839, 0.6513], ["O", "2i", 0.2694, 0.2951, 0.7734], ["O", "2i", 0.3134, 0.1689, 0.981], ["O", "2i", 0.3897, 0.601, 0.889], ["O", "2i", 0.4296, 0.9665, 0.1957], ["O", "2i", 0.4365, 0.3788, 0.3297], ["O", "2i", 0.4883, 0.2282, 0.5331]], "relaxed_in": "r²SCAN+rVV10", "starting_structure": "a calculated one from the Materials Project"}, "values": {"mean_charges_e": {"W": 3.27, "P": 3.85, "O": -1.44}, "charges_of_unlike_sites_e": {"O1": -1.36, "O2": -1.35, "O3": -1.47, "O4": -1.32, "O5": -1.58, "O6": -1.35, "O7": -1.36, "O8": -1.58, "O9": -1.46, "O10": -1.45, "O11": -1.36, "O12": -1.57, "O13": -1.47}, "mean_basin_volumes_Å3": {"W": 8.5, "P": 3.0, "O": 15.4}}, "ground_state": {"method": "r²SCAN+rVV10", "program": "our DFT code", "energy_above_hull_meV_per_atom": 75, "magnetic_order": "none"}, "notes_on_the_results": {"notes": ["The basins leave out 2% of the cell, where the density is under 0.001 electrons per bohr³.", "The remaining notes are on the crystal's structure and ground state.", "The crystal's relaxation began in space group P1 with 36 atoms in the primitive cell, and ended within 0.03 Å of the higher symmetry of space group P-1."]}, "run_times": {"this_property": ["Our DFT code, r²SCAN+rVV10 single point with Bader charges (36 atoms, 108 k-points): 69 s on 16 vCPUs (AMD EPYC)."]}}